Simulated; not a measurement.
{"formula": "Fe2Ni5Pd5", "space_group": "C2/m", "property": "plasma frequency and Fermi velocity", "method": {"name": "r²SCAN", "program": "The DFT code and BoltzTraP2 26.3.1", "known_error": "In our tests on 28 metals, its plasma frequencies missed the measured ones by 13% in the median and were mostly too high, most of all in the magnets Fe and FeSn, at 1.7 and 2.6 times the measured."}, "notes": ["BoltzTraP2 interpolated the bands from 2886 irreducible k-points. The sums over the Fermi surface are at 300 K, without spin–orbit coupling. The plasma frequency is Drude's, unscreened. All electrons are taken to have one mean free path λ, which isn't calculated. Correlations that make electrons heavier are left out.", "These are the figures of the magnetic order that is given, and can change much with that order.", "The remaining notes are on the crystal's structure and ground state.", "r²SCAN puts the magnetic metals Cr, Fe and Co too low in energy beside many of their compounds, so one that has been made can seem unstable, most of all where that element is among its competing phases.", "r²SCAN can give a metal moments that are too large, or that the real one lacks, and can choose the wrong order."], "structure": {"cell": {"a": 11.116, "b": 3.669, "c": 8.364, "beta": 116.34}, "sites": [["Fe", "4i", 0.4144, 0, 0.7412], ["Ni", "2a", 0, 0, 0], ["Ni", "4i", 0.0728, 0, 0.7466], ["Ni", "4i", 0.1675, 0, 0.4987], ["Pd", "2d", 0, 0.5, 0.5], ["Pd", "4i", 0.2457, 0, 0.2551], ["Pd", "4i", 0.3436, 0, 0.0083]], "relaxed_in": "r²SCAN", "starting_structure": "a calculated one from the Alexandria database"}, "values": {"plasma_frequency_eV": 5.11, "rms_fermi_velocity_1e5_m_per_s": 4.46, "resistivity_times_mean_free_path_1e-16_ohm_m2": 11.9, "lowest_plasma_frequency_eV": 4.96, "highest_plasma_frequency_eV": 5.23, "resistivity_times_mean_free_path_along_best_axis_1e-16_ohm_m2": 10.4, "resistivity_times_mean_free_path_along_worst_axis_1e-16_ohm_m2": 13.1, "spin_polarisation_of_current_percent": 73}, "ground_state": {"method": "r²SCAN", "program": "dft", "energy_above_hull_meV_per_atom": 52, "magnetic_order": "ferromagnetic"}, "notes_on_the_results": {"notes": ["The plasma frequency is 5.23 eV at 6° from a, 5.14 along b and 4.96 at 6° from the normal to the ab plane, with a root mean square of 5.11.", "The resistivity times λ is 10.4 × 10⁻¹⁶ Ω m² along b, 12.5 at 13° from [10−1] and 13.1 at 5° from [101], with a harmonic mean of 11.9.", "The mean plasma frequency is 4.75 eV for the majority spin and 1.88 eV for the minority spin, which add in squares. In these sums the two spins have 0.14 and 0.51 states per eV and atom, with root-mean-square velocities of 9.02 and 1.84 × 10⁵ m/s. With one relaxation time, the current's spin polarisation is 73%, in favour of the majority spin."]}, "run_times": {"this_property": ["r²SCAN single point with band energies, 19 runs (12 atoms, 675 k-points, spin-polarised): from 41 s (bands at 321 k-points) to 1.8 min (bands at 198 k-points) on 16 vCPUs, summing to 22 min.", "BoltzTraP2, band interpolation and Boltzmann transport, 4 runs (12 atoms): from 26 s (16 bands, 144 irreducible k-points) to 71 s (17 bands, 2,886 irreducible k-points) on 4 vCPUs (Intel Xeon), summing to 3.0 min.", "Together these used 6.2 vCPU-hours."]}}